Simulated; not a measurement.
{"formula": "MnHP2O7", "space_group": "P2_1/c", "property": "orbital make-up of the electronic states", "method": {"name": "r²SCAN+U (U = 1.7 eV on Mn), with Löwdin's projections of the states", "program": "our DFT code", "known_error": "In our tests on eleven compounds of Cr to Ni, VASP's U, which acts on other orbitals than our DFT code's, gave the d states 1 to 9 points more of the valence edge, in one made the lowest empty state another band's, and moved the d states' centre up by up to 0.4 eV and the anion's p down by up to 0.6 in the five where those were compared, while another choice of orbitals often changes a share by 10 to 60% of itself."}, "notes": ["Our DFT code projects the states on free atoms' orbitals, made orthogonal by Löwdin's method, and our own script averages over energy, so counts and shares are approximate.", "A shell's centre is the mean energy of the middle 80% of its filled states, over all its element's atoms, and its marks are the means around their 10% and 90% points. Its count includes its share of the bonds, so a formally empty shell has one too.", "Energies are from the valence-band top, and states are counted down to −12 eV. A shell may have gaps between its marks, so its centre is a mean and needn't be a level. Weight in a distant band can pull a mark far out, and the centre too.", "The U lowers the filled states of the shell that it acts on and raises the empty ones, so these figures depend on its size.", "The shares of the highest filled and the lowest empty state are means over any states that are degenerate with them. Those within 0.3 eV can differ, since a flatter band nearby can outweigh that state.", "The rest of the states lies in shells that aren't named, such as most elements' outer s, or in no orbital, as between the atoms. Most metals' empty p shells aren't projected on, so their neighbours' counts and shares take in part of that weight.", "The remaining notes are on the crystal's structure and ground state.", "In our tests on oxides, the gap in r²SCAN with a U missed measured ones by 0.5 eV on average, and was about as often too wide as too narrow.", "r²SCAN+U can choose the wrong magnetic order, or give one to a crystal that really has none."], "caution": "Some of these results are doubtful; see the notes after them.", "structure": {"cell": {"a": 4.943, "b": 12.65, "c": 8.598, "beta": 113.48}, "sites": [["Mn", "4e", 0.133, 0.1265, 0.0059], ["H", "4e", 0.4835, 0.1708, 0.609], ["P", "4e", 0.1777, 0.6762, 0.2415], ["P", "4e", 0.4024, 0.0377, 0.7516], ["O", "4e", 0.0762, 0.1499, 0.2084], ["O", "4e", 0.0915, 0.7486, 0.5929], ["O", "4e", 0.1904, 0.0999, 0.8035], ["O", "4e", 0.254, 0.5694, 0.1652], ["O", "4e", 0.3065, 0.5123, 0.5974], ["O", "4e", 0.4534, 0.0916, 0.6063], ["O", "4e", 0.4586, 0.709, 0.388]], "relaxed_in": "r²SCAN+U (U = 1.7 eV on Mn)", "starting_structure": "a measured one from the Crystallography Open Database"}, "values": {"filled_shells": {"Mn 3d": {"electrons_per_atom": 4.8, "centre_eV": -3.26, "lower_mark_eV": -6.0, "upper_mark_eV": -0.6}, "H 1s": {"electrons_per_atom": 0.4, "centre_eV": -7.97, "lower_mark_eV": -10.7, "upper_mark_eV": -5.0}, "P 3p": {"electrons_per_atom": 1.1, "centre_eV": -5.79, "lower_mark_eV": -9.1, "upper_mark_eV": -2.5}, "O 2p": {"electrons_per_atom": 5.0, "centre_eV": -3.38, "lower_mark_eV": -7.4, "upper_mark_eV": -0.9}}, "shares_within_0.3_eV_of_the_valence_band_top_percent": {"O 2p": 58, "Mn 3d": 37, "P 3p": 1, "the rest": 5}, "shares_within_0.3_eV_of_the_conduction_band_bottom_percent": {"Mn 3d": 58, "O 2p": 31, "P 3p": 2, "the rest": 9}, "shares_of_the_highest_filled_state_percent": {"O 2p": 60, "Mn 3d": 35, "P 3p": 1, "the rest": 4}, "shares_of_the_lowest_empty_state_percent": {"Mn 3d": 57, "O 2p": 31, "P 3p": 2, "the rest": 10}}, "ground_state": {"method": "r²SCAN+U", "program": "our DFT code", "energy_above_hull_meV_per_atom": 0, "magnetic_order": "antiferromagnetic"}, "notes_on_the_results": {"notes": ["What a shell has below the lowest energy that is counted, as in the 2s bands of N, O and F, is left out, so its count can be short. That limit may run through a band here, so the marks and centres of H 1s may depend on it.", "The remaining notes are on the crystal's structure and ground state.", "The electrons with a U may settle in several states, and this is the lowest that a search found in this cell."]}, "run_times": {"this_property": ["Our DFT code, r²SCAN+U single point with density of states (88 atoms, 36 k-points, 210-point k-mesh for the density of states, spin-polarised): 13 min on 16 vCPUs (AMD EPYC)."]}}